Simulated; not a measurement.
{"formula": "RbTl2PuF6", "space_group": "P2_1/c", "property": "magnetic ground state among collinear orders", "method": {"name": "r²SCAN+U (U = 1 eV on Pu)", "program": "dft", "known_error": "Our tests don't give its error for the magnetic order of a compound of Np or Pu, and it can choose the wrong order, or give one to a crystal that really has none."}, "notes": ["The moments are spins alone, and a site's is that within a sphere whose radius is about 0.4 of its atom's shortest bond.", "The values with spin–orbit coupling rest on a further run, with no atom moved and the spins started along c. All the others leave it out. A small change in an actinide's spin doesn't show that the coupling matters little.", "The moments on plutonium are the spins alone, without the orbital moment, which opposes the spin and is usually as large or larger. The real moments on plutonium, and their order, may be quite different, or they may vanish. With five 5f electrons plutonium's real moment is about 1 μB at most, and with six it is zero, so a larger spin here doesn't mean a larger real moment.", "With spin–orbit coupling a gap in r²SCAN+U is usually too narrow, so it needn't be nearer the real one than the gap without."], "caution": "Some of these results are doubtful; see the notes after them.", "values": {"magnetic_order": "ferromagnetic", "kind_of_order_is_decided_in_this_method": false, "net_moment_μB_per_formula_unit": 5.0, "magnetisation_T": 0.27, "site_moments_μB": {"Pu": 4.38}, "with_spin_orbit": {"sizes_of_spin_moments_μB": {"Pu": 4.23}, "net_spin_moment_μB_per_formula_unit": 4.86}, "without_it_on_the_same_k_points": {"sizes_of_spin_moments_μB": {"Pu": 4.38}, "net_spin_moment_μB_per_formula_unit": 5.0}, "list_of_orders": [{"order": "spins opposed in all of the Pu–Pu pairs at 6.55 Å, half at 6.69 Å and none at 7.09 Å", "energy_meV_per_magnetic_atom": -1.8}, {"order": "spins opposed in all of the Pu–Pu pairs at 6.55 Å, none at 6.69 Å and none at 7.09 Å", "energy_meV_per_magnetic_atom": -0.8}, {"order": "spins opposed in all of the Pu–Pu pairs at 6.55 Å, all at 6.69 Å and none at 7.09 Å", "energy_meV_per_magnetic_atom": -0.8}, {"order": "spins opposed in none of the Pu–Pu pairs at 6.55 Å, half at 6.69 Å and all at 7.09 Å", "energy_meV_per_magnetic_atom": -0.4}, {"order": "parallel spins", "energy_meV_per_magnetic_atom": 0}]}, "structure": {"cell": {"a": 6.554, "b": 7.086, "c": 11.349, "beta": 124.69}, "sites": [["Rb", "2a", 0, 0, 0], ["Tl", "4e", 0.2204, 0.0441, 0.7298], ["Pu", "2d", 0.5, 0, 0.5], ["F", "4e", 0.1705, 0.149, 0.4846], ["F", "4e", 0.2238, 0.7544, 0.4108], ["F", "4e", 0.3997, 0.0863, 0.2789]], "relaxed_in": "r²SCAN+U (U = 1 eV on Pu)", "starting_structure": "a calculated one from the Alexandria database"}, "ground_state": {"method": "r²SCAN+U", "program": "dft", "energy_above_hull_meV_per_atom": 67}, "notes_on_the_results": {"notes": ["By their coarse meshes of k-points, the list's energies can be several meV off.", "The magnetic order is undecided, since the lowest states are too close to rank with confidence. One of them has opposed spins and no net moment, and the values are for another.", "This is the lowest state found from eight collinear starts. The list's distances and energies, per Pu, are from rougher runs with fewer k-points, on the structure relaxed from parallel spins. With the full k-points, and relaxed only where that promised a gain, the best other state (spins opposed in all of the pairs at 6.55 Å, none at 6.69 Å and none at 7.09 Å) lies 0.1 meV per Pu higher. The gap depends on the order: in r²SCAN+U and on the same k-points, another state, with opposed spins and no net moment, has a gap that is 0.05 eV wider. The list leaves out further states, from +0.1 up.", "The electrons with a U may settle in several states, and this is the lowest that a search found in this cell."]}}